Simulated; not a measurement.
{"property": "adsorption energy", "adsorbate": "Hf(NEt2)4", "adsorbate_name": "tetrakis(diethylamido)hafnium", "adsorbate_formula": "C16H40HfN4", "surface": "bare TiN(100)", "series": ["Adsorption of compounds of Hf on bare TiN(100), changing the ligands", "Adsorption of Hf(NEt2)4 on the metals, nitrides and oxides that meet in selective deposition, changing the surface"], "definition": "The energy of the slab with one adsorbate, less those of the relaxed clean slab and the free adsorbate, so that a negative one means binding. It has no zero-point, thermal or spin–orbit term.", "method": "Plane-wave PAW DFT, with a dipole correction and Gaussian smearing of 0.2 eV, extrapolated to none. r²SCAN+rVV10 relaxed the slabs at a cutoff of 570 eV with a shifted 2×2 mesh, and their energies are single points with a shifted 3×3 mesh. rev-vdW-DF2 and vdW-DF2 each relaxed the lowest structure and its references again, with no search of its own (so a looser form may be lower in it) and with the slab scaled to its own lattice, at 510 eV (570 for vdW-DF2). The free adsorbate is in a box, at Γ with 0.01 eV of smearing, relaxed from a conformer that the learned potential OrbMol chose. The DFT code's cutoffs are the middle of a smooth edge, and its single points have its search for lower electronic states. The slab's runs have no spin.", "slab": "The slab was cut from the bulk crystal, with 4 atomic layers. The lowest 2 are held at the bulk's places. Its pattern was then repeated in a wider cell. Its cell has 80 Ti and 80 N, and one adsorbate on one side, which is 0.56 per nm².", "search": "The learned potential PET-MAD with D3 and another learned potential proposed poses from 240 starts and 48 further moves. DFT took a few steps in 10 trials, and went on to relax 2. The search was for the whole molecule, and didn't look for its reactions, whose products may lie much lower. Starts were put in contact, so a barrier may lie between the gas and a structure here.", "known_errors": "Against 5 measured energies of small molecules on RuO₂, IrO₂ and TiN, r²SCAN+rVV10 failed our check. It missed them by 0.47 eV on average (41% of their mean), mostly binding too strongly. The other methods' errors in the energies were 31% in rev-vdW-DF2, 17% in vdW-DF2 and 36% in RPBE. None of those adsorbates had Hf. Against the RPA on its own structures, on Cu, Ru, Mo and TiN, r²SCAN+rVV10 bound molecules more strongly by 0.42 eV on average (44%, in 38 cases), and atoms and radicals by 0.45 eV (12%, in 17). rev-vdW-DF2 did so by 21% and 13%. In 70 random cases, two searches that were at least as thorough as this one differed by over 0.05 eV in five (by up to 1.2 eV, or about 50%), and in a sixth only one of them found a minimum with the molecule whole. So a lower structure is missed in a few per cent or more. In 25 cases, 1.3 to 2 times the area moved the energy by 0.02 eV on average (1%), and 0.19 at most. On ten metallic faces two more held layers moved CO's and O's energies by 0.06 eV on average (2%), and by 0.13 at most. ", "adsorption_energy_eV": {"r²SCAN+rVV10": -1.77, "rev-vdW-DF2": -1.25, "vdW-DF2": -0.92}, "agreement": "The 3 functionals agree on the sign. They span 0.85 eV, or 48% of r²SCAN+rVV10's value.", "log10_of_the_desorption_rate_per_s": {"about": "Only an estimate, which takes the binding energy for the barrier. Its prefactor of 1e16 per second is assumed, and could be off by two or three powers of ten. Each 0.1 eV of error in the energy is about another, and r²SCAN+rVV10 mostly binds too strongly, so the true rate is probably higher, and may lie outside the range. A reaction may come first.", "150 °C": {"r²SCAN+rVV10": -5, "range_over_the_functionals": [-5, 5]}, "300 °C": {"r²SCAN+rVV10": 0, "range_over_the_functionals": [0, 8]}}, "in_r²SCAN+rVV10": {"geometry": {"about": "A bond here is a distance within 0.4 Å of the sum of two covalent radii, or 0.3 Å with H.", "binding": "Its Hf is bonded to 1 N of the surface; 2 of its N are each bonded to 1 Ti of the surface.", "bonds_to_the_surface": {"adsorbate Hf (which had bonds to 4 N) to surface N (which had bonds to 5 Ti)": {"ang": [2.57], "bond_index_ICOBI": [0.31]}, "adsorbate N (which had bonds to 2 C and 1 Hf) to surface Ti (which had 5 N among its neighbours)": {"ang": [2.48, 2.54], "bond_index_ICOBI": [0.26, 0.24]}}, "height_of_its_lowest_N_over_the_outermost_N_and_Ti_ang": 2.5, "its_most_changed_bonds_free_and_adsorbed_ang": {"Hf–N": [[2.051, 2.196], [2.04, 2.153], [2.036, 2.098], [2.041, 2.083]], "C–N": [[1.447, 1.485], [1.456, 1.488], [1.455, 1.476], [1.454, 1.472]], "C–H": [[1.094, 1.108], [1.101, 1.088], [1.107, 1.095], [1.101, 1.09]]}, "largest_move_in_the_slab_but_for_H_ang": {"N": 0.25}, "shortest_distance_to_its_periodic_images_ang": 4.15}, "parts_of_the_energy_eV": {"straining_the_slab": 0.47, "straining_the_adsorbate": 1.97, "between_its_periodic_images_without_the_slab": -0.02, "joining_the_two_in_those_shapes": -4.19}, "rVV10's_term_within_the_whole_eV": -1.6, "bader_charges_e": {"net_on_the_adsorbate's_atoms": -0.17, "at_its_closest_bonds_before_and_after": {"adsorbate Hf (which had bonds to 4 N)": [2.4, 2.41], "surface N (which had bonds to 5 Ti)": [-1.78, -1.89], "adsorbate N (which had bonds to 2 C and 1 Hf)": [-1.27, -1.24], "surface Ti (which had 5 N among its neighbours)": [1.84, 1.85]}}, "dipole_of_the_free_adsorbate_debye": 0.57, "work_function_clean_and_covered_eV": [2.79, 2.44], "d_band_centre_of_the_clean_site_from_the_fermi_level_eV": {"Ti": 0.83}, "other_relaxed_structures": [{"binding": "Its H is near enough to the surface's Ti for a long or partial bond.", "closest_bonds": ["adsorbate H (which had bonds to 1 C) to surface Ti (which had 5 N among its neighbours), 2.33 Å"], "energy_from_the_same_zero_eV": -1.65}], "structure": {"about": "In Å, from the slab's nearest atom, with z along the outward normal.", "cell_ang": [[13.359, 0.0, 0.0], [0.0, 13.359, 0.0], [0.0, 0.0, 30.0]], "adsorbate": ["Hf 3.19 1.59 2.83", "C 1.09 -1.86 3.74", "C 1.30 -0.76 2.70", "N 1.39 0.61 3.18", "C 0.27 0.95 4.04", "C -1.07 1.11 3.31", "H 1.73 -1.73 4.61", "H 0.05 -1.88 4.09", "H 1.30 -2.83 3.28", "H 2.25 -0.99 2.18", "H 0.49 -0.86 1.96", "H 0.13 0.19 4.82", "H 0.51 1.88 4.57", "H -1.03 1.91 2.56", "H -1.34 0.18 2.79", "H -1.87 1.34 4.02", "C 2.53 0.19 6.62", "C 3.62 0.61 5.63", "N 3.41 1.86 4.90", "C 3.08 2.96 5.79", "C 4.06 3.20 6.94", "H 2.78 -0.79 7.04", "H 1.56 0.12 6.13", "H 2.44 0.89 7.45", "H 4.58 0.65 6.19", "H 3.76 -0.19 4.91", "H 2.08 2.82 6.23", "H 3.02 3.87 5.19", "H 5.08 3.32 6.58", "H 4.05 2.38 7.66", "H 3.78 4.11 7.47", "C 4.40 -2.04 3.09", "C 5.42 -0.93 2.94", "N 4.98 0.42 2.56", "C 6.12 1.33 2.83", "C 6.74 1.35 4.23", "H 3.72 -1.86 3.92", "H 3.81 -2.19 2.19", "H 4.93 -2.97 3.30", "H 6.21 -1.25 2.23", "H 5.94 -0.87 3.90", "H 5.82 2.34 2.57", "H 6.94 1.07 2.13", "H 7.31 0.45 4.46", "H 7.44 2.19 4.27", "H 5.98 1.51 5.00", "C 1.02 4.14 3.16", "C 2.39 4.71 2.88", "N 3.43 3.75 2.49", "C 4.72 4.47 2.68", "C 5.28 4.59 4.09", "H 0.73 3.39 2.42", "H 0.27 4.94 3.13", "H 0.99 3.70 4.15", "H 2.32 5.50 2.10", "H 2.72 5.27 3.76", "H 4.60 5.47 2.26", "H 5.49 3.97 2.07", "H 6.26 5.08 4.03", "H 5.41 3.62 4.55", "H 4.65 5.21 4.74"], "nearest_atoms_of_the_slab": ["N 0.00 0.00 0.00", "Ti 2.02 -0.69 -0.06", "Ti 2.01 6.02 -0.11", "N 4.03 -1.36 0.02", "Ti 6.04 4.68 -0.10", "N 4.02 5.36 -0.01", "N 6.72 -0.02 0.02", "N 5.38 2.67 0.05", "Ti 7.38 2.00 -0.09", "Ti 6.04 -2.03 -0.10", "Ti 3.35 3.37 0.04", "Ti 4.72 0.63 0.05", "N 1.34 4.02 0.03", "N 2.71 1.33 0.32", "Ti 3.36 -3.36 -0.11", "N -1.31 2.67 0.06", "Ti -0.66 -2.02 -0.11", "N 1.35 -2.68 0.05", "Ti 0.68 1.99 -0.06", "Ti -1.99 0.66 -0.10", "Ti 4.69 7.35 -0.11", "Ti -0.65 4.68 -0.10", "N 8.04 -2.68 0.07", "N 9.37 1.33 0.07", "N 5.36 -4.02 0.06", "N 8.04 4.00 0.07", "N 2.69 8.01 0.06", "N 6.70 6.67 0.07"]}}, "as_the_other_functionals_relaxed_it": {"rev-vdW-DF2": {"lattice_longer_by_percent": 0.1, "bond_from_its_Hf_to_N_ang": 2.66}, "vdW-DF2": {"lattice_longer_by_percent": 2.5, "binding": "Its H is near enough to the surface's Ti for a long or partial bond.", "distance_from_its_H_to_Ti_ang": 2.37}}, "orbital_levels_from_the_vacuum_eV": {"about": "An empty level within 1.2 eV of the vacuum is left out.", "r²SCAN+rVV10": {"free_adsorbate": {"highest_filled": -4.54}}}, "runs_below": "They are those on the slab with its adsorbate, and any that ran out of memory. The references' had like inputs, and are left out with their warnings. The first steps were stopped after six on purpose, which the DFT code can call a failure.", "run_times": ["relaxations with a learned potential, and not DFT (221 atoms): 75 s on one shared H100.", "search for poses with the learned potential PET-MAD-S 1.6.0 and D3 (221 atoms): 3,668 s on 16 vCPUs (AMD EPYC).", "r²SCAN+rVV10 first steps from several poses in the DFT code, 3 runs (221 atoms): 1,352 to 2,232 s each on 16 vCPUs (AMD EPYC).", "r²SCAN+rVV10 relaxation, 2 runs (221 atoms): 590 to 1,348 s each on 16 vCPUs (AMD EPYC).", "r²SCAN+rVV10 single point, 2 runs (221 atoms): 443 to 928 s each on 32 vCPUs (AMD EPYC).", "rev-vdW-DF2 relaxation (221 atoms): 944 s on 16 vCPUs (AMD EPYC).", "rev-vdW-DF2 single point (221 atoms): 165 s on 32 vCPUs (AMD EPYC).", "vdW-DF2 relaxation (221 atoms): 1,748 s on 16 vCPUs (AMD EPYC).", "vdW-DF2 single point (221 atoms): 214 s on 32 vCPUs (AMD EPYC).", "run in the DFT code that needed more memory: 37 s on 8 vCPUs (AMD EPYC)."]}